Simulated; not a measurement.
{"formula": "SrPd4Ge", "space_group": "C2/m", "property": "optical response and colour of a metal", "method": {"name": "r²SCAN", "program": "dft", "known_error": "In our tests on 21 metals, its reflectance near 633 nm missed the measured one by 4 percentage points in the median, but by 19 to 28 in copper, TiN and AuAl₂, and in an earlier test by 38 in VN."}, "notes": ["The spectrum is that of independent particles, without local fields or spin–orbit coupling. The free electrons' damping isn't calculated, but taken as 0.1 eV. The transitions between bands are smeared by 0.1 eV, and their lifetimes, which would smooth peaks and dips, are left out.", "A reflectance is a flat surface's at normal incidence, and the colour is that of its mirror reflection in daylight. They and ε are means over polarisations. The film is free-standing and has that mean ε, and the sunlight is AM1.5G. The sphere is far smaller than the wavelength, and a value for a range is a mean over photon energy.", "The lowest plasmon is taken as the first energy at which ε₁ rises through zero with an ε₂ under 2, or under 5 if that zero is sharp."], "values": {"unscreened_plasma_energy_of_free_electrons_eV": 3.28, "least_unscreened_plasma_energy_over_polarisations_eV": 2.9, "polarisation_of_plasmon_and_onset": "in the direction in which the crystal conducts best", "lowest_plasmon_eV": null, "interband_onset_eV": null, "reflectance_percent": {"450 nm": 48, "550 nm": 51, "633 nm": 54, "650 nm": 56}, "permittivity_at_633_nm": {"ε1": -4.0, "ε2": 14}, "interband_ε2": {"0.5 eV": 59, "0.75 eV": 41, "1 eV": 37, "1.25 eV": 28, "1.5 eV": 20, "2 eV": 14, "3 eV": 10, "5 eV": 4.4}, "plasmonic_quality_−ε1/ε2_at_633_nm": 0.29, "colour_CIELAB": {"L*": 77, "a*": 2, "b*": 3, "C*": 4}, "sunlight_absorbed_by_an_opaque_piece_percent": 41, "daylight_through_a_10_nm_film_percent": 33, "width_of_hyperbolic_range_eV": 0.0, "absorption_of_a_small_sphere_in_water_um2_per_um3": {"400 to 700 nm": 22, "700 to 1350 nm": 5.9}, "mean_interband_ε2_from_800_to_2500_nm": 35}, "structure": {"cell": {"a": 10.271, "b": 6.977, "c": 6.753, "beta": 109.49}, "sites": [["Sr", "4i", 0.1694, 0, 0.7789], ["Pd", "4g", 0, 0.2914, 0], ["Pd", "4i", 0.1773, 0, 0.2361], ["Pd", "8j", 0.1167, 0.3036, 0.4369], ["Ge", "4i", 0.4135, 0, 0.2388]], "relaxed_in": "r²SCAN", "starting_structure": "a calculated one from the Alexandria database"}, "ground_state": {"method": "r²SCAN", "program": "dft", "energy_above_hull_meV_per_atom": 84, "magnetic_order": "none"}, "notes_on_the_results": {"notes": ["The free electrons' plasma energy is 3.28 eV (3.9 at 19° from a, 3.0 along b and 2.9 at 38° from c). The plasmon is given for light polarised in the direction in which the crystal conducts best. That polarisation's ε₁ first rises through zero at 6.89 eV, but with an ε₂ of 2.7 that is too damped to count as a plasmon. With such a loss a zero counts only if its width is under a fifth of its energy, and this one's width is 2.88 eV. That polarisation has no plasmon up to 24 eV.", "For light polarised in the direction in which the crystal conducts best, the ε₂ of the transitions between bands is already over 1 at 0.3 eV, the lowest energy that is looked at, so no onset is given.", "At 633 nm, depending on the polarisation, the reflectance runs from 51 to 58%, a contrast of 7 points.", "The absorption of a small sphere of it in water has no strong, clear peak between 0.5 and 5 eV, but rises to 93 μm² per μm³ by 5 eV. The sphere's plasmon needs ε₁ near −3.5 and a small ε₂.", "From 5.79 eV to 7.14 eV, ε₁ is negative for one polarisation and positive for another, and that is the widest of several such stretches. But to count as hyperbolic it has to be larger in size than ε₂ in both, and no such range is 0.05 eV wide. Within that stretch it comes nearest at 6.55 eV, where ε is −0.51 + 3.0i at 29° from c and 0.46 + 2.8i along b."]}, "run_times": {"this_property": ["r²SCAN single point with independent-particle optics (12 atoms, 294 k-points, 215 bands, k·p interpolation between the k-points): 2.4 min on 16 vCPUs (Intel Xeon)."]}}